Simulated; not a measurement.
{"formula": "Ti3Ni4Sb4", "space_group": "I-42m", "property": "Bader charges", "method": {"name": "r²SCAN, with Bader's analysis of the density", "program": "our DFT code", "known_error": "In our tests on over 100 crystals, our DFT code's and VASP's mean charges of an element differed by 0.01 e in the median, and by about 0.3 e at most, in perchlorates, where our DFT code's match a calculation with all the electrons."}, "notes": ["Sites are numbered by element in the order of the structure's list, and are given only where an element's atoms differ by 0.05 e or more.", "A Bader charge is not an oxidation state: in a salt it's usually smaller, and in an alloy it also counts how the atoms share the space.", "Our own script averages the atoms' charges, and gives any maximum of the density on a bond between two like atoms of a non-metal or metalloid to those atoms.", "The values leave out spin–orbit coupling."], "caution": "The crystal's structure or ground state is in some doubt; see the notes after the results.", "structure": {"cell": {"a": 5.878, "c": 11.621}, "sites": [["Ti", "2a", 0, 0, 0], ["Ti", "4d", 0, 0.5, 0.25], ["Ni", "8i", 0.236, 0.236, 0.1295], ["Sb", "4c", 0, 0.5, 0], ["Sb", "4e", 0, 0, 0.2641]], "relaxed_in": "r²SCAN", "starting_structure": "a calculated one from the Open Quantum Materials Database"}, "values": {"mean_charges_e": {"Ti": 1.41, "Ni": -0.75, "Sb": -0.3}, "charges_of_unlike_sites_e": {"Sb1": -0.34, "Sb2": -0.26}, "mean_basin_volumes_Å3": {"Ti": 10.7, "Ni": 15.9, "Sb": 26.2}}, "ground_state": {"method": "r²SCAN", "program": "our DFT code", "energy_above_hull_meV_per_atom": 0, "magnetic_order": "none"}, "notes_on_the_results": {"notes": ["The remaining notes are on the crystal's structure and ground state.", "Without spin–orbit coupling, a narrow gap in r²SCAN of a compound of Sb, Te, Hg or Tl can be too wide as well as too narrow."]}, "run_times": {"this_property": ["Our DFT code, r²SCAN single point with Bader charges (11 atoms, 200 k-points): 39 s on 4 vCPUs (AMD EPYC)."]}}